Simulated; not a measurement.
{"formula": "BaSr4O5", "space_group": "C2/m", "property": "Seebeck coefficient against doping and temperature", "of": {"carriers": "electrons"}, "method": {"name": "Boltzmann equation at a constant relaxation time, on r²SCAN's bands with spin–orbit coupling", "program": "The DFT code and BoltzTraP2 26.3.1"}, "notes": ["BoltzTraP2 interpolated the bands from 351 k-points that symmetry leaves distinct, and misses further points near the edges by about 1 meV.", "Each mass is that of one parabolic band with as many electrons and the same conductivity or Seebeck coefficient.", "The values without an axis are for grains of all orientations side by side. In so low a symmetry the axes are the conductivity's principal ones, which are found anew at each doping and temperature.", "While one sign of carrier conducts, the coefficient depends on how the relaxation time changes with energy, and not on its length. The second set of values has scattering in proportion to the density of states, which in doped crystals missed measurements by more, nearly always falling short, and sometimes had the wrong sign.", "The highest power factor is sought among the dopings of 10¹⁷ to 10²¹ per cm³ that give the coefficient the carriers' own sign, and leave the Fermi level within 0.5 eV of the gap.", "Doping only moves the Fermi level in the static crystal's bands, which is crude at 10²¹ per cm³. Phonon drag and polarons are left out, and whether the crystal can be so doped or so heated isn't calculated.", "The remaining notes are on the crystal's structure and ground state.", "The gap in r²SCAN is typically 20 to 30% too narrow, by our tests."], "caution": "Some of these results are doubtful; see the notes after them.", "structure": {"cell": {"a": 12.295, "b": 3.698, "c": 9.095, "beta": 119.55}, "sites": [["Ba", "2a", 0, 0, 0], ["Sr", "4i", 0.1982, 0, 0.7963], ["Sr", "4i", 0.399, 0, 0.5952], ["O", "2c", 0, 0, 0.5], ["O", "4i", 0.2038, 0, 0.309], ["O", "4i", 0.3943, 0, 0.108]], "relaxed_in": "r²SCAN", "starting_structure": "a calculated one from the Alexandria database"}, "values": {"net_doping_per_cm3": [1e+18, 1e+19, 1e+20, 1e+21], "seebeck_coefficient_microvolt_per_K": {"300 K": [-500, -308, -140, -39], "600 K": [-605, -408, -219, -73], "900 K": [-661, -463, -269, -100]}, "seebeck_coefficient_with_scattering_by_density_of_states_microvolt_per_K": {"300 K": [-403, -217, -93, -24], "600 K": [-531, -336, -164, -47], "900 K": [-598, -401, -214, -69]}, "seebeck_coefficient_by_axis_microvolt_per_K": {"best conducting": {"300 K": [-490, -298, -136, -39], "600 K": [-600, -403, -216, -76], "900 K": [-659, -462, -269, -108]}, "second": {"300 K": [-491, -299, -136, -40], "600 K": [-599, -402, -215, -74], "900 K": [-656, -458, -265, -100]}, "third": {"300 K": [-533, -337, -152, -37], "600 K": [-620, -422, -228, -68], "900 K": [-667, -469, -272, -91]}}, "conductivity_over_relaxation_time_1e18_per_ohm_m_s": {"300 K": [0.053, 0.53, 5.2, 50], "600 K": [0.052, 0.52, 5.1, 49], "900 K": [0.051, 0.51, 5.0, 48]}, "conductivity_over_relaxation_time_by_axis_1e18_per_ohm_m_s": {"best conducting": {"300 K": [0.064, 0.64, 6.0, 54], "600 K": [0.059, 0.59, 5.8, 54], "900 K": [0.057, 0.57, 5.7, 54]}, "second": {"300 K": [0.058, 0.57, 5.4, 49], "600 K": [0.053, 0.53, 5.2, 49], "900 K": [0.051, 0.51, 5.0, 48]}, "third": {"300 K": [0.036, 0.37, 4.3, 46], "600 K": [0.043, 0.43, 4.4, 44], "900 K": [0.044, 0.44, 4.4, 42]}}, "fermi_level_above_the_conduction_band_bottom_eV": {"300 K": [-0.07, -0.01, 0.08, 0.31], "600 K": [-0.22, -0.1, 0.04, 0.3], "900 K": [-0.38, -0.2, -0.01, 0.29]}, "conductivity_mass_in_electron_masses": {"300 K": [0.53, 0.53, 0.54, 0.57], "600 K": [0.54, 0.54, 0.55, 0.57], "900 K": [0.56, 0.56, 0.56, 0.59]}, "seebeck_mass_in_electron_masses": {"300 K": [1.1, 1.1, 1.2, 1.3], "600 K": [1.2, 1.2, 1.2, 1.3], "900 K": [1.2, 1.2, 1.2, 1.2]}, "highest_power_factor_over_relaxation_time_1e10_W_per_m_K2_s": {"300 K": 10, "600 K": 30, "900 K": 53}, "doping_at_that_power_factor_per_cm3": {"300 K": 1e+20, "600 K": 4e+20, "900 K": 5e+20}, "seebeck_coefficient_at_that_power_factor_microvolt_per_K": {"300 K": -119, "600 K": -127, "900 K": -140}, "gap_of_these_bands_eV": 3.38}, "ground_state": {"method": "r²SCAN", "program": "dft", "energy_above_hull_meV_per_atom": 17, "magnetic_order": "none"}, "notes_on_the_results": {"notes": ["The bands have a gap of 3.38 eV, against a gap of 3.41 eV without spin–orbit coupling.", "Within 0.3 eV of their bottom, the conduction bands have minima at the zone-boundary point k = (1, 0, 0) (one valley) and at the zone-boundary point k = (0.5, 0.5, 0) (2 valleys, 0.04 eV higher). Here k is in the reciprocal axes of the conventional cell. Valleys with a barrier of under 15 meV between them count as one."], "on_the_method": {"known_error": "In our only tests with gaps over 1 eV in r²SCAN, on three oxides and TiCoSb, whose gaps reach 2.2 eV, it fell short of all 14 measured coefficients, typically by a third."}}, "run_times": {"this_property": ["r²SCAN+SOC single point with band energies, 3 runs (10 atoms, 54 k-points): from 15 s (bands at 67 k-points) to 30 s (bands at 186 k-points) on 16 vCPUs (AMD EPYC), summing to 68 s.", "BoltzTraP2, band interpolation and Boltzmann transport (10 atoms, 15 bands, 351 irreducible k-points): 7 s on 4 vCPUs (AMD EPYC).", "BoltzTraP2, band interpolation and search for valleys (10 atoms, 15 bands, 351 irreducible k-points): 4 s on 4 vCPUs (AMD EPYC).", "Together these used 19 vCPU-minutes."]}}